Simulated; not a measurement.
{"formula": "MnFe2", "space_group": "C2/m", "property": "Bader charges", "method": {"name": "r²SCAN, with Bader's analysis of the density", "program": "our DFT code", "known_error": "In our tests on over 100 crystals, our DFT code's and VASP's mean charges of an element differed by 0.01 e in the median, and by about 0.3 e at most, in perchlorates, where our DFT code's match a calculation with all the electrons."}, "notes": ["Sites are numbered by element in the order of the structure's list, and are given only where an element's atoms differ by 0.05 e or more.", "A Bader charge is not an oxidation state: in a salt it's usually smaller, and in an alloy it also counts how the atoms share the space.", "Our own script averages the atoms' charges, and gives any maximum of the density on a bond between two like atoms of a non-metal or metalloid to those atoms.", "Electrons between the atoms, as in an electride, count as an atom's unless the density has a maximum there.", "The remaining notes are on the crystal's structure and ground state.", "r²SCAN puts the magnetic metals Cr, Fe and Co too low in energy beside many of their compounds, so one that has been made can seem unstable, most of all where that element is among its competing phases.", "r²SCAN can give a metal moments that are too large, or that the real one lacks, and can choose the wrong order.", "r²SCAN's large moments on Mn made several metals' volumes over 5% too large in our tests."], "caution": "The crystal's structure or ground state is in some doubt; see the notes after the results.", "structure": {"cell": {"a": 8.894, "b": 3.026, "c": 5.768, "beta": 107.86}, "sites": [["Mn", "4i", 0.1624, 0, 0.0779], ["Fe", "4i", 0.1657, 0, 0.5779], ["Fe", "4i", 0.498, 0, 0.2653]], "relaxed_in": "r²SCAN", "starting_structure": "a calculated one from the Alexandria database"}, "values": {"mean_charges_e": {"Mn": 0.19, "Fe": -0.1}, "charges_of_unlike_sites_e": {"Fe1": -0.07, "Fe2": -0.13}, "mean_basin_volumes_Å3": {"Mn": 12.3, "Fe": 12.3}}, "ground_state": {"method": "r²SCAN", "program": "our DFT code", "energy_above_hull_meV_per_atom": 72, "magnetic_order": "antiferromagnetic"}, "notes_on_the_results": {"notes": ["The remaining notes are on the crystal's structure and ground state.", "The crystal's relaxation moved far from the starting structure."]}, "run_times": {"this_property": ["Our DFT code, r²SCAN single point with Bader charges (12 atoms, 735 k-points, spin-polarised): 68 s on 16 vCPUs (AMD EPYC)."]}}